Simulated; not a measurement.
{"formula": "NiO2", "space_group": "P-3m1", "property": "point defect", "of": {"defect": "O vacancy"}, "method": {"name": "HSE06 supercell at one k-point, with the atoms held where r²SCAN+rVV10 left them after a search in PBEsol, and corrected for its size", "program": "VASP 6.6.1, with our DFT code for the band gap and the permittivities, and pydefect 0.10.1 for the correction", "known_error": "Seven anion vacancies' levels were 0.5 eV from measured ones on average."}, "notes": ["Charges from +2 to −2 were calculated, in a supercell of 72 atoms whose images lie 9.6 Å apart. There, at one mean-value k-point, away from Γ, VASP relaxed eleven defect structures with PBEsol, and then, with r²SCAN+rVV10, the best at each charge that the defect held. A relaxation stops, often at its first step in the second functional, once it is predicted to gain under 4 meV more in the first or 8 meV in the second, and that gain is counted. One that runs out of steps may have up to 50 meV left. The size correction (after Kumagai and Oba) uses a static permittivity of 4.5 to 17.9 by axis.", "The host's Ni may turn high-spin beside a defect, which wasn't sought, so lower states may have been missed.", "In such a compound of Ni, HSE06's gap may be too wide as well as too narrow, and the levels' depths err with it.", "The remaining notes are on the crystal's structure and ground state.", "The gap in r²SCAN+rVV10 is typically 20 to 30% too narrow, by our tests."], "caution": "Some of these results are doubtful; see the notes after them.", "values": {"host_band_gap_eV": 2.48, "stable_charges": null, "transition_levels": [{"charges": "+1/-1", "above_valence_band_eV": null, "below_conduction_band_eV": null}]}, "structure": {"cell": {"a": 2.772, "c": 4.335}, "sites": [["Ni", "1a", 0, 0, 0], ["O", "2d", "1/3", "2/3", 0.2168]], "relaxed_in": "r²SCAN+rVV10", "starting_structure": "a calculated one from the Materials Project"}, "ground_state": {"method": "r²SCAN+rVV10", "program": "our DFT code", "energy_above_hull_meV_per_atom": 19, "magnetic_order": "none"}, "notes_on_the_results": {"notes": ["VASP then ran HSE06 on three of the defect's structures and on the perfect cell, with the atoms held. Those are the states that were stable in r²SCAN or might become so, and the hybrid hasn't tested any other charge. The valence-band top is the perfect cell's highest level, moved by r²SCAN's step from its k-point to the true top, and the gap of 2.5 eV is HSE06's by our DFT code.", "At a charge of 0 it was run only without spin, between two states that have spin. So a lower state there may have been missed, and the level that skips it isn't settled.", "As the Fermi level rises through the gap, the defect's charge seems to go from +1 to −1. (+1/−1) isn't settled, and came out 0.70 eV above the valence-band top and 1.78 eV below the conduction-band bottom. It takes more than one electron at once (negative U), and there the charge 0 lies 0.14 eV higher.", "Counting from the valence-band top, the study from r²SCAN+rVV10's energies, in the same gap, has (+1/0) at 0.93 eV; (0/−1) at 1.79 eV.", "At a charge of +1, with one unpaired electron and 74% of the atoms' spin on three Ni, its 3 nearest Ni (at first 1.86 Å away) move about 0.05 Å outwards. At a charge of −1, with one unpaired electron and 68% of the atoms' spin on three Ni, its 3 nearest Ni (at first 1.86 Å away) move about 0.05 Å outwards.", "At a charge of +1, HSE06 leaves a force of 0.8 eV/Å, net of any in the perfect cell, on an atom, so that state might gain up to some tenths of an eV by relaxing."]}, "run_times": {"this_property": ["Our DFT code, r²SCAN single point, 2 runs (3 atoms): 4 s (384 k-points) and 4 s (1,521 k-points) on 4 vCPUs (AMD EPYC).", "Our DFT code, r²SCAN single point with band energies, 3 runs (3 atoms): from 4 s (384 k-points, bands at 256 k-points) to 4 s (756 k-points, bands at 4 k-points) on 4 vCPUs (AMD EPYC), summing to 12 s.", "Our DFT code, HSE06 single point with band energies (3 atoms, 600 k-points, bands at 5 k-points): 29 s on 16 vCPUs (AMD EPYC).", "Our DFT code, r²SCAN DFPT Γ-point phonons, permittivity and Born charges with their ground state (3 atoms, 847 k-points, further k-points of its own for the field's response): 17 s on 4 vCPUs (AMD EPYC).", "pydefect, finite-size charge corrections, 14 runs: 2 to 3 s each on 4 vCPUs, summing to 35 s.", "Its runs, timed or not, include those on the perfect crystal, and the semilocal search for the defect's structures."]}}